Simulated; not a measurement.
{"formula": "SrAg2F6", "space_group": "P2_1/m", "property": "dielectric response", "method": {"name": "r²SCAN finite displacements for the vibrations and the Born charges, by forces and Berry phases, and HSE06 perturbation theory for the electronic permittivity, at 0 K, in its magnetic order", "program": "dft", "known_error": "In our tests of this method on magnetic insulators in which HSE06 gave a value, most of them with a U, the electronic permittivity was typically 5% from the measured one (12 crystals, whose mean errors reached 10%), and the static one typically 7% (15, many measured at room temperature, whose mean errors reached 21%), but no tested crystal had a moment on a 4d or 5d metal."}, "notes": ["Perturbation theory here doesn't take r²SCAN with spin, so the electronic permittivity is HSE06's, on the same structure.", "The indices and the reflectance, at normal incidence, hold well below the gap and above the vibrations, and the polarisability is by Clausius and Mossotti's relation. A single permittivity is a mean over directions, and the single index and the reflectance follow from the mean electronic permittivity. The principal indices are listed lowest first, and the birefringence is their spread.", "Tensors have x along a and y in the plane of a and b, and a Born tensor is that of the atom at its site's listed position, with a row for each direction of the field. An element's sites are numbered in the structure's order.", "The listed frequencies are harmonic, at Γ and transverse, with each degenerate set given once. Stability away from Γ wasn't calculated.", "The remaining notes are on the crystal's structure and ground state.", "r²SCAN can choose the wrong magnetic order, or give one to a crystal that really has none."], "caution": "Some of these results are doubtful; see the notes after them.", "structure": {"cell": {"a": 4.004, "b": 11.922, "c": 5.651, "beta": 98.4}, "sites": [["Ag", "4f", 0.2285, 0.0891, 0.2034], ["Sr", "2e", 0.7296, 0.25, 0.6839], ["F", "2e", 0.1778, 0.25, 0.3936], ["F", "2e", 0.2754, 0.25, 0.9208], ["F", "4f", 0.2196, 0.5781, 0.0529], ["F", "4f", 0.313, 0.5839, 0.5793]], "relaxed_in": "r²SCAN", "starting_structure": "a calculated one from the Alexandria database"}, "values": {"static_permittivity": 7.03, "electronic_permittivity": 2.87, "ionic_permittivity": 4.16, "refractive_index": 1.7, "principal_refractive_indices": [1.52, 1.698, 1.852], "birefringence": 0.331, "reflectance_below_the_gap": 0.067, "electronic_polarisability_Å3_per_formula_unit": 12.2, "static_permittivity_tensor": [[5.97, 0, -0.03], [0, 6.81, 0], [-0.03, 0, 8.31]], "electronic_permittivity_tensor": [[2.93, 0, 0.56], [0, 2.88, 0], [0.56, 0, 2.81]], "born_charges_e": [{"site": "Ag", "mean": 2.13, "tensor": [[2.19, -0.08, 0.52], [0.19, 2.22, 0.62], [0.6, -0.1, 1.99]]}, {"site": "Sr", "mean": 2.66, "tensor": [[2.4, 0, 0.39], [0, 2.58, 0], [0, 0, 2.99]]}, {"site": "F1", "mean": -1.33, "tensor": [[-0.85, 0, 0.11], [0, -1.95, 0], [0.12, 0, -1.2]]}, {"site": "F2", "mean": -1.27, "tensor": [[-1.31, 0, 0.13], [0, -1.21, 0], [0.05, 0, -1.31]]}, {"site": "F3", "mean": -0.99, "tensor": [[-0.98, -0.11, -0.22], [0.06, -1.12, 0.07], [-0.21, -0.22, -0.88]]}, {"site": "F4", "mean": -1.17, "tensor": [[-1.34, -0.02, -0.61], [0.21, -0.82, 0.3], [-0.48, -0.04, -1.35]]}], "infrared_active_frequencies_cm-1": [43, 65, 97, 110, 119, 125, 139, 145, 151, 171, 197, 208, 216, 231, 259, 293, 300, 308, 325, 336, 341, 366, 391, 401], "permittivity_that_each_adds": [0.01, 0.03, 0.05, 0.07, 0.01, 0.27, 0.03, 0.57, 0.29, 0.49, 0.26, 0.05, 0.29, 0.42, 0.16, 0.07, 0.02, 0.19, 0.13, 0.27, 0.02, 0.12, 0.0, 0.32], "other_optical_frequencies_cm-1": [44, 47, 61, 81, 99, 104, 112, 156, 159, 167, 174, 183, 194, 210, 220, 252, 261, 262, 273, 280, 306, 331, 358, 360, 370, 407, 414], "highest_polar_longitudinal_frequency_cm-1": 481}, "ground_state": {"method": "r²SCAN", "program": "dft", "energy_above_hull_meV_per_atom": 66, "magnetic_order": "antiferromagnetic"}, "notes_on_the_results": {"notes": ["Of the 4.16 that the ions add to the mean permittivity, 0.57 comes from the vibration at 145 cm⁻¹ (kinetic energy 51% F, 34% Ag and 14% Sr), 0.49 from that at 171 cm⁻¹ (67% F and 30% Sr) and 0.42 from that at 231 cm⁻¹ (83% F and 16% Sr). The lowest vibration that adds 0.1 or more is at 125 cm⁻¹ (58% F and 34% Ag), and adds 0.27. The polar vibrations' mean frequency, weighted by what each adds and taken over inverse squares, is 187 cm⁻¹. That leaves out those under 110 cm⁻¹, which together add only 0.09.", "The lowest optical vibration's kinetic energy is 69% Ag and 31% F, and the highest one's 83% F and 17% Ag.", "Where the gap without exact exchange is narrow or closed, as it is here, HSE06's electronic permittivity can be far off.", "The structure's symmetry forbids piezoelectricity.", "For comparison, the crystal was relaxed again and calculated wholly in PBEsol, with a U of 5 eV on Ag. Its volume there is 0.2% larger. Its gap on the k-mesh is then 1.59 eV. That gives a mean electronic permittivity of 3.41 and a static one of 7.77, with the lowest vibration at 31 cm⁻¹. That relaxation, and any run in PBEsol with phonons or Berry phases, count in this record's times, but not in its values.", "The remaining notes are on the crystal's structure and ground state.", "The crystal's relaxation began in space group P-31m with 9 atoms in the primitive cell, and didn't keep that symmetry.", "Against the structure on which the magnetic orders were first compared, the lowest one's relaxation strains the crystal by up to 36.2% and shifts atoms by up to 1.29 Å.", "Without a U, the gap in r²SCAN of a compound with moments on an open d shell can be several times too narrow."]}, "run_times": {"this_property": ["r²SCAN finite-difference Γ-point phonons with their ground state (18 atoms, 96 k-points, spin-polarised): 20 min on 16 vCPUs (Intel Xeon).", "r²SCAN single point with Berry-phase polarisation, 31 runs (18 atoms, 252 k-points, spin-polarised): 55 s to 2.5 min each on 16 vCPUs (Intel Xeon), summing to 44 min.", "HSE06 single point (18 atoms, 30 k-points, spin-polarised): 1.9 min on 16 vCPUs (Intel Xeon).", "HSE06 DFPT permittivity and Born charges with their ground state (18 atoms, 30 k-points, further k-points of its own for the field's response, spin-polarised): 11 min on 32 vCPUs (Intel Xeon).", "PBEsol+U single point, 4 runs (spin-polarised): from 23 s (36 atoms, 24 k-points) to 2.0 min (36 atoms, 84 k-points) on 16 vCPUs (Intel Xeon), summing to 3.5 min.", "PBEsol+U search for the lowest filling of the orbitals (36 atoms, 6 k-points, spin-polarised, light settings): 48 s on 4 vCPUs (Intel Xeon).", "PBEsol+U relaxation (36 atoms, 24 k-points, spin-polarised, 7 steps): 75 s on 16 vCPUs (Intel Xeon).", "PBEsol+U single point with band energies, 3 runs (18 atoms, 140 k-points, spin-polarised): from 39 s (bands at 11 k-points) to 55 s (bands at 38 k-points) on 16 vCPUs (Intel Xeon), summing to 2.4 min.", "PBEsol+U DFPT Γ-point phonons, permittivity and Born charges with their ground state (18 atoms, 72 k-points, further k-points of its own for the field's response, spin-polarised): 4.5 min on 16 vCPUs (Intel Xeon).", "Together these used 27 vCPU-hours."]}}